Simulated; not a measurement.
{"material": "amorphous Si₄O₅N₂", "defect": "F in place of O", "method": "These results are calculated by density functional theory, in the hybrid HSE06 unless a key names another functional. The film is modelled by 6 periodic cells, with no surface, which were chosen from 32 for a low energy, a wide gap and few dangling bonds. First learned NEP potentials quenched them from the melt at about 4 K/ps and a chosen density, with springs against gas molecules, and the learned PET-MAD-S 1.6 annealed those. r²SCAN then aged each by keeping whichever of over 100 local disturbances lowered it, and r²SCAN+rVV10 relaxed it to zero stress. Plain r²SCAN then relaxed its atoms once more. Each site is a random O atom of a cell. The film only relaxes about the defect, and isn't melted or annealed with it, so an impurity that was there during growth may be bonded otherwise. Our plane-wave PAW DFT code relaxed each charge at fixed volume and spin, first in r²SCAN (500 eV) from distorted starts and from the neighbouring charges' structures, and then in HSE06 (450 eV) from the best of those, at the k-point (¼, ¼, ¼), with Γ too for the band edges. Spin–orbit coupling and zero-point motion are left out. Charged cells have Kumagai and Oba's correction, and vertical levels that of Gake et al., both in our own code, with the film's dielectric constants from perturbation theory in r²SCAN, at Γ in one to three of its cells.", "known_error": "In our tests, mostly on vacancies, H and main-group guests in oxides and nitrides, a site's thermodynamic level in HSE06 moved by 0.05 eV in VASP at the same structures (root mean square), by 0.2 in a cell four times as large, and by 0.2 with 60% more starts, which moved a mean of six sites by 0.1. Most hardly moved, and a few by 1 eV or more. Those starts moved HSE06's vertical levels by 0.4 eV, and formation energies in both HSE06 and r²SCAN by 0.2, apart from two sites in Si₃N₄. Where we compared them, HSE06's gaps of such cells lay from about 1.5 eV under measured ones (SiO₂ and AlN) to about 1 over (Nb₂O₅), so whether a level near an edge is in a real film's gap isn't settled.", "check_against_measurements": "We found no measured level of an identified defect in an amorphous nitride. In HSE06, eleven vertical levels in amorphous oxides were 0.9 eV from measured absorption, photoemission and detrapping energies (root mean square), which misses our bar of 0.6, though an absorption also has the attraction that these leave out. The error in a change was 1.2 eV, against 2.1 for predicting none. HSE06's thermodynamic levels in two silicate glasses failed against redox potentials in melts: under 80% of pairs were in order, and changes were worse than predicting none. A melt compensates each charge and these cells don't, and the errors follow the defect's charge, by about 1 eV for each unit.", "warnings": ["Some of these results are doubtful; see the notes after them."], "definitions": "A level is the Fermi level at which two relaxed charges are equal in energy, whatever barrier lies between them. A vertical level keeps the atoms of its first charge, and has no attraction between electron and hole. Each method's edges are its own highest filled and lowest empty levels of the same cell with nothing added. They can be tail states, and they and the film's own traps can lie on the miscoordinated atoms that a fast quench leaves. U is the level at which a charge gains an electron less that at which it loses one. It is given only at sites where every carrier is on or beside the defect, so its mean needn't be the difference of the mean levels. A carrier counts as spread if under about half of it lies in a sphere of 15 atoms' volume. So small a cell can't hold a shallow, hydrogen-like state. A state with no unpaired electron is spin-restricted. Each method has its own state of each charge, which is the lowest that it found, except that one with a spread carrier has to be 0.7 eV lower to count, and one with a carrier trapped elsewhere 0.5 eV. Charges that weren't tried can be lower, as the film itself can trap further carriers. A bond is any contact within 0.45 Å of the covalent radii's sum that no third atom bridges at over 80°. Formation energies have the Fermi level at the method's own valence edge, and exchange atoms with F₂ molecules and O₂ molecules. They leave out what the glass itself gained, where undoing the defect shows a gain. An atom's spin or share is that in its Voronoi cell.", "charges_tried": ["+1", "0", "−1"], "site": "1 of 6", "place_angstrom": [4.81, 6.0, 0.34], "bonds_of_the_O_that_was_there_in_r2scan": "Si at 1.61, Si at 1.63 Å", "the_host_cells_atoms_by_number_of_bonds_in_r2scan": {"N": {"3": 20}, "O": {"2": 50}, "Si": {"4": 40}}, "structure_before_relaxing_made_from_the_r2scan_host": {"lattice_angstrom": [[11.574, -0.04, 0.203], [-0.044, 11.236, -0.075], [0.204, -0.074, 11.599]], "positions_angstrom": {"N1": [2.67, 6.9, 1.96], "N2": [1.54, 3.91, 9.04], "N3": [3.67, 4.65, 10.01], "N4": [10.98, 0.37, 2.3], "N5": [0.62, 5.3, 3.11], "N6": [0.27, 7.25, 7.81], "N7": [1.15, 5.14, 0.28], "N8": [6.5, 8.74, 4.16], "N9": [10.29, 5.96, 1.54], "N10": [2.75, 3.07, 4.61], "N11": [1.92, 1.65, 2.44], "N12": [7.87, 10.14, 11.27], "N13": [1.7, 2.28, 6.72], "N14": [1.36, 7.11, 5.52], "N15": [8.42, 1.54, 7.54], "N16": [3.26, 4.47, 2.18], "N17": [1.49, 9.8, 2.0], "N18": [11.43, 2.34, 4.51], "N19": [8.1, 7.32, 2.9], "N20": [2.43, 0.16, 0.03], "O21": [5.03, 6.6, 9.18], "O22": [5.14, 10.23, 11.0], "O23": [9.09, 9.21, 4.62], "O24": [10.49, 8.68, 2.41], "O25": [7.11, 7.86, 7.9], "O26": [2.79, 9.64, 9.6], "O27": [0.71, 4.52, 5.67], "O28": [4.56, 1.7, 6.12], "O29": [4.95, 10.43, 5.58], "O30": [8.1, 6.98, 5.73], "O31": [11.71, 1.29, 11.48], "O32": [6.52, 8.1, 10.41], "O33": [8.93, 1.25, 0.52], "O34": [4.67, 2.24, 2.72], "O35": [6.33, 2.94, 8.44], "O36": [5.36, 6.6, 2.75], "O37": [9.65, 4.29, 3.81], "O38": [0.66, 7.75, 0.39], "O39": [8.67, 1.97, 4.79], "O40": [6.57, 4.82, 10.17], "O41": [9.39, 6.57, 8.12], "O42": [7.19, 5.27, 7.56], "O43": [3.96, 11.08, 2.03], "O44": [6.07, 8.76, 1.37], "O45": [10.72, 8.95, 6.55], "O46": [6.19, 0.11, 3.42], "O47": [8.95, 7.99, 0.44], "O48": [11.11, 3.14, 2.02], "O49": [4.96, 9.07, 8.33], "O50": [9.83, 3.55, 6.44], "O51": [6.29, 0.99, 0.99], "O52": [2.81, 6.11, 7.8], "O53": [3.79, 3.86, 7.25], "O54": [8.78, 3.76, 8.95], "O55": [-0.03, 10.13, 4.14], "O56": [10.63, 6.48, 5.3], "O57": [3.46, 11.07, 7.55], "O58": [9.87, 8.58, 9.67], "O59": [10.29, 10.28, -0.01], "O60": [2.61, 8.63, 7.2], "O61": [1.62, 1.22, 9.22], "O62": [2.36, 2.65, 11.34], "O63": [7.38, 11.01, 5.55], "O64": [10.97, 2.32, 8.45], "O65": [6.02, 0.39, 7.92], "O66": [7.38, 1.24, 10.1], "O67": [10.99, 6.29, 10.4], "O68": [3.18, 8.76, 0.27], "O69": [9.99, 0.11, 6.04], "Si70": [4.82, 0.29, 6.83], "Si71": [9.46, 7.47, 1.89], "Si72": [10.55, 7.19, 9.12], "Si73": [10.32, 9.93, 5.36], "Si74": [7.99, 6.66, 7.31], "Si75": [7.72, 0.6, 11.55], "Si76": [11.48, 6.28, 0.26], "Si77": [3.31, 2.71, 6.21], "Si78": [10.71, 4.64, 2.61], "Si79": [1.83, 5.39, 1.9], "Si80": [1.97, 8.3, 1.23], "Si81": [9.33, 9.21, 11.08], "Si82": [0.55, 5.83, 4.74], "Si83": [7.03, 1.47, 8.54], "Si84": [4.16, 6.0, 1.83], "Si85": [5.09, 5.49, 10.39], "Si86": [9.56, 2.81, 7.87], "Si87": [7.22, 4.23, 8.8], "Si88": [0.19, 1.89, 2.67], "Si89": [10.39, 0.54, 0.69], "Si90": [3.44, 9.58, 8.15], "Si91": [3.52, 10.02, 10.98], "Si92": [2.18, 4.1, 10.68], "Si93": [6.43, 7.84, 2.67], "Si94": [6.4, 9.29, 11.47], "Si95": [2.42, 0.09, 1.76], "Si96": [11.45, 9.98, 2.73], "Si97": [1.88, 7.21, 7.16], "Si98": [5.89, 7.92, 8.93], "Si99": [1.03, 2.44, 8.3], "Si100": [5.31, 0.81, 2.28], "Si101": [11.34, 7.48, 6.39], "Si102": [2.99, 4.64, 8.42], "Si103": [8.55, 0.85, 5.99], "Si104": [1.13, 3.0, 5.26], "Si105": [1.7, 1.26, 10.84], "Si106": [8.04, 8.01, 4.49], "Si107": [6.23, 10.35, 4.61], "Si108": [3.19, 2.88, 2.95], "Si109": [9.87, 3.07, 4.88], "F110": [4.81, 6.0, 0.34]}}, "gap_in_hse06_ev": 5.95, "gap_in_r2scan_ev": 4.99, "levels": [{"charges": "+1/0", "above_valence_edge_in_hse06_ev": 3.22, "below_conduction_edge_in_hse06_ev": 2.73, "above_valence_edge_in_r2scan_ev": 2.45, "notes_on_hse06": ["Here a carrier lies mainly on the film's atoms beyond the defect's first neighbours at charge 0, in a trap that the film has anyway or that the defect made."]}, {"charges": "0/−1", "above_valence_edge_in_hse06_ev": 4.01, "below_conduction_edge_in_hse06_ev": 1.93, "above_valence_edge_in_r2scan_ev": 3.37, "notes_on_hse06": ["Here a carrier lies mainly on the film's atoms beyond the defect's first neighbours at charge 0 and −1, in a trap that the film has anyway or that the defect made."]}], "vertical_levels": [{"from_charge": "+1", "to_charge": "0", "above_valence_edge_in_hse06_ev": 5.74, "below_conduction_edge_in_hse06_ev": 0.21}], "states_in_hse06": [{"charge": "+1", "unpaired_electrons": 0, "lowest_of_the_charges_tried_at_fermi_levels": "below 3.22 eV", "formation_energy_in_hse06_ev": -1.28, "formation_energy_in_r2scan_ev": -0.57, "correction_included_in_hse06_ev": 0.34, "bonds_of_the_added_F": "Si at 1.71, Si at 1.89 Å", "unpaired_electrons_tried_in_either_method": [0], "starts": {"HSE06": 1, "r²SCAN": 7}, "largest_force_ev_per_angstrom": 0.018, "relaxed_positions_of_atoms_that_moved_over_0.15_angstrom": {"Si84": [4.09, 5.99, 2.04]}}, {"charge": "0", "unpaired_electrons": 1, "carriers": "some trapped elsewhere in the film", "lowest_of_the_charges_tried_at_fermi_levels": "above 3.22 eV and below 4.01 eV", "formation_energy_in_hse06_ev": 1.94, "formation_energy_in_r2scan_ev": 1.88, "bonds_of_the_added_F": "Si at 1.57 Å", "atoms_with_most_spin": [{"atom": "Si84", "spin": 0.68, "from_the_added_atom_angstrom": 3.0, "bonds": "O at 1.63, N at 1.75, N at 1.83 Å"}], "other_minima": [{"uncorrected_energy_over_this_in_hse06_ev": 0.71, "unpaired_electrons": 1, "carriers": "on or beside the defect"}, {"uncorrected_energy_over_this_in_hse06_ev": 0.8, "unpaired_electrons": 1, "carriers": "on or beside the defect"}], "unpaired_electrons_tried_in_either_method": [1], "starts": {"HSE06": 4, "r²SCAN": 16}, "largest_force_ev_per_angstrom": 0.013, "relaxed_positions_of_atoms_that_moved_over_0.15_angstrom": {"N1": [2.6, 6.92, 2.18], "N16": [3.21, 4.48, 2.35], "O21": [5.09, 6.58, 9.0], "Si84": [3.91, 6.06, 2.97], "Si85": [5.12, 5.53, 10.23], "F110": [4.87, 6.22, 0.08]}}, {"charge": "−1", "unpaired_electrons": 0, "carriers": "some trapped elsewhere in the film", "lowest_of_the_charges_tried_at_fermi_levels": "above 4.01 eV", "formation_energy_in_hse06_ev": 5.96, "formation_energy_in_r2scan_ev": 5.25, "correction_included_in_hse06_ev": 0.44, "bonds_of_the_added_F": "Si at 1.56 Å", "trapped_pairs": [{"what": "a pair of electrons", "mainly_on": [{"atom": "Si84", "share": 0.58, "from_the_added_atom_angstrom": 3.4, "bonds": "O at 1.70, N at 1.88, N at 2.18 Å"}, {"atom": "N16", "share": 0.12, "from_the_added_atom_angstrom": 3.4, "bonds": "Si at 1.66, Si at 1.69, Si at 2.18 Å"}]}], "unpaired_electrons_tried_in_either_method": [0, 2], "starts": {"HSE06": 1, "r²SCAN": 19}, "largest_force_ev_per_angstrom": 0.009, "relaxed_positions_of_atoms_that_moved_over_0.15_angstrom": {"N1": [2.58, 6.93, 2.2], "N16": [3.17, 4.4, 2.3], "O21": [5.1, 6.58, 8.99], "O36": [5.34, 6.69, 2.63], "Si84": [3.88, 6.18, 3.34], "Si85": [5.12, 5.53, 10.24], "F110": [4.89, 6.24, 0.06]}}], "notes_on_the_results": {"warnings": ["HSE06 often shares a hole between two O in silica, as at five of our six sites of Al there, where spin resonance finds it on one."]}}